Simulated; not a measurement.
{"material": "amorphous Sb₄₉Ge₁₉S₃₂", "nominal_atomic_percent": {"Ge": 19.0, "S": 32.0, "Sb": 49.0}, "how_its_cells_were_made": "A learned potential (a NEP) cooled 6 melts of about 100 atoms (starting temperature 1200 K) at 0.7 K/ps, under 0.3 GPa, and another, PET-MAD, annealed them. VASP, in r²SCAN+rVV10 without spin, then relaxed each glass's atoms and volume at 0 K. The melts were cooled under a load, which was chosen to bring six trial glasses near their measured densities. So fast a quench leaves more disorder than a real glass has, and the composition may really crystallise or unmix.", "cell": "Number 5 of 6. One cell's values scatter about the glass's.", "atoms_in_the_cell": {"Ge": 19, "S": 31, "Sb": 48}, "structure": {"method": "A learned potential's quench, last relaxed in r²SCAN+rVV10 by our DFT code.", "cubic_cell_side_angstrom": 14.066, "positions_angstrom": {"Ge": [[11.64, 4.54, 8.24], [9.72, 4.97, 5.18], [6.9, 11.31, 2.72], [11.58, 7.1, 13.36], [0.03, 0.31, 3.79], [9.44, 8.47, 13.65], [5.19, 4.25, 0.55], [2.29, 9.85, 11.86], [5.95, 4.93, 9.22], [6.9, 2.64, 5.12], [12.77, 2.29, 10.58], [5.46, 8.25, 6.39], [2.36, 4.96, 2.61], [12.91, 10.5, 5.28], [5.66, 9.91, 13.84], [12.17, 5.51, 2.44], [1.96, 2.62, 3.23], [1.26, 13.21, 5.57], [6.46, 5.89, 6.79]], "S": [[5.87, 4.62, 4.95], [13.54, 11.09, 3.21], [1.3, 5.48, 0.71], [11.79, 5.13, 6.02], [4.43, 5.17, 12.69], [4.46, 5.83, 2.12], [13.19, 8.42, 5.89], [3.95, 2.51, 0.96], [9.75, 5.43, 3.04], [2.34, 1.37, 11.85], [12.33, 2.38, 8.35], [11.83, 12.51, 10.24], [13.7, 12.02, 6.75], [11.4, 6.91, 11.11], [1.05, 7.96, 12.43], [3.74, 1.57, 4.17], [7.25, 9.67, 6.16], [6.49, 12.86, 10.8], [11.52, 5.06, 0.18], [3.76, 5.67, 9.4], [1.24, 6.18, 4.14], [12.72, 3.23, 2.66], [9.1, 2.84, 5.64], [1.71, 0.78, 7.16], [8.57, 6.6, 6.23], [4.36, 8.19, 4.42], [1.39, 10.51, 9.92], [4.13, 8.81, 8.02], [10.63, 10.67, 5.04], [5.95, 1.43, 6.81], [0.93, 4.6, 7.49]], "Sb": [[11.87, 13.01, 3.36], [9.01, 4.43, 8.58], [2.34, 3.65, 9.33], [6.9, 12.04, 6.78], [8.3, 12.98, 4.24], [10.36, 2.71, 11.81], [6.12, 2.17, 9.88], [0.13, 0.16, 11.45], [3.18, 6.87, 13.96], [10.42, 8.74, 3.4], [7.96, 8.51, 9.35], [13.31, 6.24, 9.55], [5.25, 0.25, 0.41], [7.8, 4.12, 0.01], [13.56, 1.62, 13.99], [3.52, 2.32, 6.45], [9.14, 12.76, 10.6], [7.98, 5.97, 10.73], [10.34, 9.33, 7.95], [3.54, 11.8, 5.62], [1.81, 11.79, 13.61], [3.39, 10.17, 1.33], [7.08, 7.72, 0.57], [12.58, 10.84, 13.38], [9.32, 2.33, 1.74], [2.56, 6.04, 6.24], [4.38, 12.33, 2.89], [0.33, 4.32, 11.33], [1.55, 0.56, 1.59], [13.71, 8.46, 0.46], [2.25, 9.44, 4.63], [10.21, 10.49, 1.05], [12.03, 13.44, 0.56], [3.67, 13.39, 12.03], [7.32, 11.99, 0.15], [8.99, 1.72, 9.47], [2.95, 12.31, 9.32], [4.78, 8.94, 11.53], [1.43, 8.53, 7.19], [9.44, 0.45, 13.48], [6.98, 1.1, 2.89], [9.62, 12.15, 7.83], [9.29, 9.92, 11.42], [5.51, 10.96, 9.53], [7.5, 8.7, 3.27], [11.97, 10.04, 10.39], [13.85, 2.76, 4.82], [6.91, 1.82, 12.67]]}}, "density": {"method": "The volume that VASP's r²SCAN+rVV10 gave after the learned potential's quench.", "known_error": "It was about 4% under the measured density in 32 chalcogenide glasses and films.", "g_per_cm3": 4.9}, "thermal_conductivity": {"method": "Calculated by the harmonic theory of Allen and Feldman, in r²SCAN+rVV10 without spin, by our plane-wave PAW DFT code. That relaxed the cell's atoms again at its volume, to 0.003 eV/Å, and found its force constants by perturbation theory, at 300 eV and Γ. They were interpolated to 4×4×4 wavevectors. The long-ranged forces of the Born charges are left out in this cell, and the levels there are smeared by 0.05 eV. A mode's diffusivity sums its couplings to the others by the heat flux, and we gave that sum's delta function a Gaussian's standard deviation of 0.45 meV, which is four spacings of the lower half of the modes. The modes have Bose–Einstein statistics, and the structure is frozen at every temperature. Anharmonicity, the long free paths of sound waves, any electrons' heat and a film's interfaces are left out.", "known_error": "It usually reads low, and it failed its check on changes. For about 35 chalcogenide glasses and films at room temperature, it gave a median of about 0.75 of the measured value, and 0.6 to 1.15 for eight in ten. Most bulk selenides read about 0.7, as did Ge₂Sb₂Te₅, the best-measured film, while one laboratory's films and two Te-rich glasses mostly read high. It followed the changes among bulk Ge–Ga–Se glasses, but among like tellurides it did worse than assuming none. Other temperatures are unchecked, and many such glasses soften or crystallise below 600 K.", "at_300_k_w_per_m_k": 0.161, "along_x_y_and_z_at_300_k_w_per_m_k": [0.169, 0.16, 0.154], "by_temperature_w_per_m_k": {"100 K": 0.144, "150 K": 0.154, "200 K": 0.158, "250 K": 0.16, "300 K": 0.161, "400 K": 0.162, "500 K": 0.163, "600 K": 0.163}, "notes_on_the_results": {"cautions": ["Its response to a field was very uneven, or off by over 10% by the program's estimate, so it was run again without the field."]}}, "run_times": ["r²SCAN+rVV10 relaxation, perturbation theory with a field and Allen–Feldman sums in our DFT code (98 atoms): 786 s on 16 vCPUs (AMD EPYC).", "r²SCAN+rVV10 relaxation, perturbation theory and Allen–Feldman sums in our DFT code (98 atoms): 555 s on 16 vCPUs (AMD EPYC)."]}